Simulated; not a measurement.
{"film": "amorphous In–Zn oxide (In:Zn = 2:1)", "defect": "one N in place of an O", "series": "N atoms in place of O in amorphous In–Zn oxide (In:Zn = 2:1), from site to site", "method": "Plane-wave PAW DFT in our DFT code, at the one k-point (¼, ¼, ¼) and at the film's own fixed lattice. r²SCAN found the structures, with the middle of a smooth cutoff at 330 eV in the searches and then at 540 eV. HSE06, DD-PBE0 and HISS are single points at those structures, at 510 eV. DD-PBE0 has 1/ε∞ = 0.246 of exact exchange, by the film's calculated ε∞, and HISS is a double range-separated hybrid. An even number of electrons was relaxed without spin, and then tested for a lower magnetic state in r²SCAN, but not in the hybrids. \"HSE06, relaxed\" is no single point, but has each structure converged again in HSE06. At each charge DFT relaxed starting structures about the site. Where a first round of those gave a form of the wanted sort, with an even number of electrons, a learned potential proposed more. The lowest form of that sort was taken, which needn't be the lowest in the cell. Where hops were searched, it then settled, step by step, into any lower minimum that it reaches with its charge kept, either over less than 0.2 eV or, if that minimum is no hop away, by a way no higher than its lowest hop. The film wasn't annealed about it. At −1 it's the ion N³⁻ at the chosen O's site, or within 2.5 Å of it. At 0 that N has one hole, and at +1 it's bonded to a neighbouring O, wherever the two then lie. A lone N with two holes, or one that is bonded to several O, wasn't searched. A single hole counts as trapped if two atoms have at least 0.45 of its spin in r²SCAN, by Hirshfeld's moments. r²SCAN tends to spread a hole, and to distort the film too little about it. It may find none where a hybrid would, and the hybrids' single points may bind one too weakly. That, or a missed form, would make the correlation energy U too low. A formation energy has the Fermi level at the same method's conduction edge, counts N from ½N₂ and O from ½O₂ at rest, and has Kumagai and Oba's correction for a charge's images. A level (q/q′) is the Fermi level at which those charges' lowest forms tie. Unless they say otherwise, levels are counted from the same method's conduction edge in the perfect cell, with its atoms at rest, so a positive one is in the band. The valence edge is that cell's highest filled level, and a level under it means that the holes would rather be in the band. Two charges' forms may lie at different places, and what is calculated from both then includes the energy of that move. The edges are from a 2×2×2 mesh through Γ. Electrons that spread over more than a quarter of the atoms are the band's, and give no value. Atoms' charges and spins, lengths and harmonic wavenumbers are r²SCAN's, the last with all but the defect's own atoms held. A free energy adds the ideal gases, those atoms' modes and an O₂'s spin states, less the chosen O's three modes for each O of the film that those atoms include or replace, and no other change in the film's vibrations or edges. To see whether the glass itself had relaxed, each of r²SCAN's forms was undone and relaxed, which can miss a gain. A form one hop away wasn't, and may include one. It's the end of a hop that was recorded, and others may end lower. In, Ga and Zn count as bonded to O, F or N within 2.65, 2.35 and 2.5 Å, and to Cl within 0.35 more. Two anions are bonded within 2.1 Å, or 2.3 with Cl. A metal's count of O leaves out an added O₂. Its bond to O is broken or made if it passes that length by 0.15 Å on both sides. Coordinates are in Å from the middle of the defect's anions, or from the O that has most of a lone hole, as are a form's distances to the chosen site and to other forms. The film's change leaves out any atom that is added or taken out, with its bonds.", "film's_making": "The film is modelled by 8 cubic, periodic and stoichiometric cells of 168 atoms, with no surface and no hydrogen of their own. A learned potential cooled each from a melt, at 30 K/ps from 1,900 to 700 K, at no pressure. Most compositions were cooled more slowly, but those like this one then tend to crystallise. r²SCAN relaxed the cells to zero pressure, though a cube keeps a shear stress of about 1 GPa, and aged them: it put a vacancy (neutral, and +2) or a proton at each O, or a hydride beside each metal atom, relaxed, undid that and relaxed again, and kept any form that was over 0.04 eV lower with no O–O or metal–metal bond. A wider search can still find lower ones. A sputtered or ALD film isn't made so, and its structure may differ.", "known_errors": "At 30 sites of ten such defects in three compositions, r²SCAN's search was repeated with up to twice the starts and other random shakes. Of their 55 forms, 51 kept their energy within 0.05 eV. The other four differed by 0.3 to 0.5 eV (20 to 35% of r²SCAN's mean gap), two each way, so a search can miss a lower form. In cells four times as large, relaxed again in r²SCAN at the lower cutoff and with no new search, 55 formation energies moved by 0.13 eV, and 39 levels by 0.12 (root mean squares; both about 9% of that gap). Those of charged added O, of two holes and of two trapped electrons moved by up to 0.5. At the same structures, 16 r²SCAN levels differed in VASP by 0.04 eV, and 47 formation energies by 0.08 (root mean squares; 3 and 6% of that gap). From each method's conduction edge, 27 two-electron levels of added O, and of N, F or Cl in an O's place, lay on average 0.60 eV higher in r²SCAN than in the RPA with G₀W₀'s edge, and 0.42 higher in HSE06 (20 and 14% of G₀W₀'s gap). DD-PBE0's and HISS's differed from the RPA's by 2 and 4% of it (root mean squares).", "lab_check": "No energy or level of this defect in an amorphous film was compared with a measurement, so those and their trends with composition are unchecked. In crystals, the enthalpies of making Zn₃N₂, GaN and InN from their metals' oxides and N₂, with O₂ given off, were compared with measured ones, at 298 K and with r²SCAN's harmonic modes. HSE06's were 8% too low (0.39 eV for each N; a root mean square), which misses our bar of 0.2 eV, DD-PBE0's 8%, r²SCAN's 6% and HISS's 3%. HSE06's changes between metals were off by 22% of the measured changes, within our bar of 50%. In crystalline ZnO, the (0/−1) level's depth under the conduction edge was compared with a measured optical threshold. HSE06's was 45% too shallow (0.95 eV), which misses our bar of 0.3 eV, r²SCAN's 72%, DD-PBE0's 30% and HISS's 27%, though a threshold can overstate a level's depth. There HSE06 puts most of the neutral form's hole on N, as is observed. The level's change between oxides is unchecked. HSE06's gap of amorphous InGaZnO₄ is 21% under measured ones, and DD-PBE0's and HISS's are 8 to 9% over.", "cell": {"atoms": "In48 Zn24 O96", "side_Å": 13.08, "film's_density_g/cm³": 6.48}, "site": "cell 8, site 105 (In4), an O that was chosen at random, apart from its cell's others", "that_O_in_the_perfect_film": {"its_metals_(and_how_many_O_each_has)": "In at 2.05 Å (6 O), In at 2.10 Å (6 O), In at 2.20 Å (6 O), In at 2.34 Å (6 O)", "Bader_charge_e": -1.3, "electron's_potential_energy_over_the_mean_at_O_eV": 0.71, "atoms_within_3.5_Å_of_it_xyz": "O 0.00 0.00 0.00; In -0.18 -1.50 -1.39; In -1.24 1.32 1.07; In 1.90 -0.36 1.06; In 0.85 1.61 -1.48; O 0.49 0.78 2.39; O 1.79 -1.91 -0.59; O 2.58 0.92 -0.44; O 0.07 0.13 -2.78; O -0.32 2.76 -0.23; O -2.39 -1.59 -0.73; O -2.08 -0.32 2.19; O 0.12 -2.15 2.38; In -1.90 -2.30 1.25; O -2.90 1.52 -0.38; O -0.52 -3.41 -0.04"}, "cell's_gap_eV": {"r²SCAN": 0.83, "HSE06": 1.89, "DD-PBE0": 2.54, "HISS": 2.77, "HSE06, relaxed": 1.99}, "calculated_static_permittivity_in_the_correction": 14.2, "charges": [{"charge": "+1", "starting_structures": "33", "it_is": "N bonded to an O", "bonds": ["O–N at 1.502 Å"], "its_anions": [{"atom": "O", "its_metals_(and_how_many_O_each_has)": "Zn at 2.02 Å (4 O), In at 2.09 Å (5 O)", "Bader_charge_e": -0.92}, {"atom": "N", "its_metals_(and_how_many_O_each_has)": "In at 2.11 Å (3 O), In at 2.15 Å (5 O), In at 2.27 Å (5 O)", "Bader_charge_e": -0.85}], "from_the_chosen_site_Å": 2.4, "film's_change": {"furthest_move": "O by 0.50 Å", "bonds_broken": "2 In–O", "bonds_made": "2 In–O"}, "atoms_within_3.5_Å_xyz": "O -0.56 -0.19 -0.46; N 0.56 0.19 0.46; In 2.15 -0.18 -0.88; In 0.25 -1.28 1.99; In -1.74 1.32 -1.32; Zn -1.44 -1.84 -1.23; In 0.45 2.16 1.59; O -1.11 2.70 0.12; O 1.38 -1.47 -2.27; O 1.46 -2.62 0.79; O -1.98 -1.09 2.22; O -0.19 0.77 3.07; O -1.87 -0.53 -2.72; O 2.25 1.50 -2.05", "its_own_atoms'_wavenumbers_cm⁻¹": [827, 615, 554, 462, 320, 164], "highest_filled_Kohn–Sham_level,_where_it's_over_the_valence_edge_and_lies_at_the_defect,_from_the_conduction_edge_eV": {"r²SCAN": -0.53, "HSE06": -1.45, "DD-PBE0": -2.1, "HISS": -2.29, "HSE06, relaxed": -1.39}, "formation_energy_eV": {"r²SCAN": 4.65, "HSE06": 4.69, "DD-PBE0": 4.99, "HISS": 5.33, "HSE06, relaxed": 4.7}, "of_which_the_images'_correction_in_r²SCAN_eV": 0.09, "to_add_for_a_free_energy_eV": {"against": "1 bar of N₂ and 0.2 bar of O₂"}}, {"charge": "0", "starting_structures": "8, of which 1 shared their charge with a band, or had no bond to hold it", "its_anions": [{"atom": "N", "its_metals_(and_how_many_O_each_has)": "In at 2.07 Å (5 O), In at 2.13 Å (5 O), In at 2.16 Å (5 O)", "Bader_charge_e": -1.13, "spin": 0.76}], "atoms_with_at_least_0.1_of_the_hole's_spin": [{"atom": "N", "its_metals_(and_how_many_O_each_has)": "In at 2.07 Å (5 O), In at 2.13 Å (5 O), In at 2.16 Å (5 O)", "Bader_charge_e": -1.13, "spin": 0.76, "is_the_defect's_own_atom": true}], "from_the_chosen_site_Å": 0.3, "film's_change": {"furthest_move": "O by 0.32 Å"}, "atoms_within_3.5_Å_xyz": "N 0.00 0.00 0.00; In -0.08 -1.29 -1.62; In -1.21 1.51 0.89; In 1.97 -0.19 0.87; O 0.46 1.08 2.28; O 1.90 -1.78 -0.88; In 1.00 2.02 -1.72; O 2.59 1.04 -0.71; O -2.06 -0.15 2.03; O 0.15 0.45 -2.86; O -2.38 -1.43 -0.94; O 0.19 -1.95 2.20; In -1.83 -2.08 1.03; O -0.31 2.92 -0.44; O -0.46 -3.24 -0.24; O -2.88 1.70 -0.57", "formation_energy_eV": {"r²SCAN": 5.14, "HSE06": 5.16, "DD-PBE0": 5.17, "HISS": 5.28, "HSE06, relaxed": 5.15}}, {"charge": "−1", "starting_structures": "25", "it_is": "a nitride ion", "its_anions": [{"atom": "N", "its_metals_(and_how_many_O_each_has)": "In at 2.04 Å (5 O), In at 2.08 Å (5 O), In at 2.15 Å (5 O), In at 2.23 Å (5 O)", "Bader_charge_e": -1.52}], "from_the_chosen_site_Å": 0.04, "film's_change": {"furthest_move": "O by 0.20 Å"}, "atoms_within_3.5_Å_xyz": "N 0.00 0.00 0.00; In -0.17 -1.48 -1.40; In -1.24 1.31 1.04; In 1.84 -0.37 1.05; In 0.83 1.50 -1.42; O 0.42 0.85 2.49; O 1.82 -1.98 -0.64; O 2.66 0.91 -0.40; O -0.28 2.86 -0.25; O 0.19 0.08 -2.90; O -2.47 -1.63 -0.72; O -2.12 -0.33 2.23; In -1.89 -2.27 1.25; O 0.11 -2.15 2.43; O -2.91 1.56 -0.46; O -0.54 -3.44 0.00", "its_own_atoms'_wavenumbers_cm⁻¹": [756, 550, 414], "highest_filled_Kohn–Sham_level,_where_it's_over_the_valence_edge_and_lies_at_the_defect,_from_the_conduction_edge_eV": {"r²SCAN": 0.03, "HSE06": -0.73, "DD-PBE0": -1.38, "HISS": -1.41, "HSE06, relaxed": -0.83}, "formation_energy_eV": {"r²SCAN": 5.47, "HSE06": 5.26, "DD-PBE0": 4.99, "HISS": 5.18, "HSE06, relaxed": 5.21}, "of_which_the_images'_correction_in_r²SCAN_eV": 0.11, "to_add_for_a_free_energy_eV": {"against": "1 bar of N₂ and 0.2 bar of O₂", "100 °C": -0.05}}], "between_the_charges'_forms_in_r²SCAN_Å": {"+1 and 0": 2.3, "+1 and −1": 2.4, "0 and −1": 0.3}, "levels_from_the_conduction_edge_eV": {"(+1/−1)": {"r²SCAN": 0.41, "HSE06": 0.29, "DD-PBE0": 0.0, "HISS": -0.07, "HSE06, relaxed": 0.26}, "(+1/0)": {"r²SCAN": 0.48, "HSE06": 0.47, "DD-PBE0": 0.18, "HISS": -0.05, "HSE06, relaxed": 0.45}, "(0/−1)": {"r²SCAN": 0.33, "HSE06": 0.1, "DD-PBE0": -0.18, "HISS": -0.1, "HSE06, relaxed": 0.06}}, "those_levels_over_the_valence_edge_eV": {"(+1/−1)": {"r²SCAN": 1.23, "HSE06": 2.17, "DD-PBE0": 2.54, "HISS": 2.7, "HSE06, relaxed": 2.25}, "(+1/0)": {"r²SCAN": 1.31, "HSE06": 2.36, "DD-PBE0": 2.72, "HISS": 2.72, "HSE06, relaxed": 2.45}, "(0/−1)": {"r²SCAN": 1.16, "HSE06": 1.99, "DD-PBE0": 2.36, "HISS": 2.67, "HSE06, relaxed": 2.05}}, "correlation_energy_U,_the_second_electron's_level_less_the_first's_eV": {"r²SCAN": -0.15, "HSE06": -0.37, "DD-PBE0": -0.36, "HISS": -0.05, "HSE06, relaxed": -0.4}, "stablest_of_these_charges_at_the_conduction_edge,_before_any_hop": {"r²SCAN": "+1", "HSE06": "+1", "DD-PBE0": "−1", "HISS": "−1", "HSE06, relaxed": "+1"}, "those_methods_agree_on_it": false, "formation_energy_of_this_site's_bare_vacancy,_before_any_settling_elsewhere,_by_charge_eV": {"+2": {"r²SCAN": 1.18, "HSE06": 1.28, "DD-PBE0": 1.87, "HISS": 2.29, "HSE06, relaxed": 1.35}, "0": {"r²SCAN": 3.08, "HSE06": 2.96, "DD-PBE0": 3.0, "HISS": 3.62, "HSE06, relaxed": 2.9}}, "energy_of_filling_it_from_½N₂,_with_electrons_at_the_conduction_edge_eV": {"from charge 0 to −1": {"r²SCAN": 2.39, "HSE06": 2.31, "DD-PBE0": 1.99, "HISS": 1.56, "HSE06, relaxed": 2.31}, "from charge +2 to −1": {"r²SCAN": 4.29, "HSE06": 3.98, "DD-PBE0": 3.12, "HISS": 2.89, "HSE06, relaxed": 3.87}}, "notes": ["At charge −1, in r²SCAN, the highest filled level lies over the conduction edge or within 0.3 eV of it, so in a larger cell the band may take its electrons."], "note_on_the_runs": "A run of rough relaxations has up to four, with the time of all and the steps of the longest.", "run_times": ["rough r²SCAN relaxations of a search, in our DFT code, 34 runs (168 atoms): 63 to 1,516 s each on 4 vCPUs (AMD EPYC, Intel Xeon).", "relaxations with a learned potential, and not DFT, 2 runs (168 atoms): 7 s each on one shared H100.", "r²SCAN relaxation and single point, in our DFT code, 4 runs (168 atoms): 174 to 348 s each on 8 vCPUs (AMD EPYC, Intel Xeon).", "single points in HSE06, DD-PBE0, HISS, with the search for lower states, in our DFT code, 3 runs (168 atoms): 44 to 155 s each on one H100.", "HSE06 relaxation and single point, in our DFT code, 3 runs (168 atoms): 22 to 57 s each on one H100.", "r²SCAN force constants by finite differences, in our DFT code, 3 runs (168 atoms): 219 to 400 s each on 8 vCPUs (AMD EPYC).", "the molecule N₂ in each method, with its modes, in our DFT code (2 atoms): 221 s on 8 vCPUs (AMD EPYC 9755).", "the molecule O₂ in each method, in our DFT code (2 atoms): 246 s on 8 vCPUs (AMD EPYC).", "single points in HSE06, DD-PBE0, HISS, with the search for lower states, in our DFT code (168 atoms): 52 s on one H200.", "HSE06 relaxation and single point, in our DFT code (168 atoms): 20 s on one H200.", "single points in r²SCAN, HSE06, DD-PBE0, HISS, with the search for lower states, in our DFT code (168 atoms): 125 s on one H200.", "single points in HSE06, with the search for lower states, in our DFT code (168 atoms): 38 s on one H200."]}